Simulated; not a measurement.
{"formula": "CuGa3P2Se2", "space_group": "P-4m2", "property": "second-order optical susceptibility", "method": {"name": "r²SCAN perturbation theory to third order, for the electrons at low frequency with the ions held", "program": "The DFT code, with our own scripts for the figures over directions", "known_error": "In our tests on CdTe, ZnGeP₂, GaAs and ZnO, whose gaps in r²SCAN are under 1.5 eV, the largest entries were 1.2, 1.2, 1.35 and 3.2 times those measured with infrared light (ZnO's by Zu et al., arXiv:2304.14532), and a smaller entry was far rougher."}, "notes": ["The response has local fields but no excitons, and keeps r²SCAN's own gap, which is about 0.8 eV on its k-mesh, though a mesh can miss the band edges.", "d is half of χ⁽²⁾, in Voigt's notation with x, y and z along a, b and c. Symmetry, and Kleinman's at low frequency, gives the entries that aren't listed, and all change sign in the inverted crystal.", "A powder's d is Kurtz and Perry's root mean square over orientations, which ignores phase matching. The largest d is a size, without its sign.", "Copper's filled 3d levels lie too high in r²SCAN, which often makes the gap far too narrow, so the electrons' response may be several times too large.", "The remaining notes are on the crystal's structure and ground state.", "r²SCAN puts Cu's and Ag's filled d levels too high, so such a compound's gap is typically 0.6 to 1.1 eV too narrow, and can close."], "values": {"powder_d_pm_per_V": 49.5, "largest_d_with_pump_and_harmonic_polarised_alike_pm_per_V": 67.6, "light_polarised_for_that_d": "at θ = 55° from z and φ = 0° from x", "d_pm_per_V": {"d31": 58.6}, "refractive_indices_for_light_polarised": {"across c": 3.044, "along c": 3.114}, "miller_ratio_pm_per_V": 0.083}, "structure": {"cell": {"a": 3.884, "c": 11.143}, "sites": [["Cu", "1a", 0, 0, 0], ["Ga", "1d", 0, 0, 0.5], ["Ga", "2f", 0.5, 0.5, 0.2578], ["P", "2g", 0, 0.5, 0.3783], ["Se", "2g", 0, 0.5, 0.8745]], "relaxed_in": "r²SCAN", "starting_structure": "a calculated one, made by putting other elements into a structure from the Materials Project or the Crystallography Open Database and relaxing it with the learned potential PET-OMat"}, "ground_state": {"method": "r²SCAN", "program": "dft", "energy_above_hull_meV_per_atom": 8, "magnetic_order": "none"}, "notes_on_the_results": {"notes": ["Miller's ratio is the powder's d over the cube of the mean linear susceptibility. The run bounds its own numerical error at 0.03 pm/V in an entry of d."]}, "run_times": {"this_property": ["r²SCAN DFPT Raman tensors and χ⁽²⁾ with their ground state (8 atoms, 72 k-points, 1,536-point k-mesh for the density and further k-points of its own for the field's response): 8.3 min on 16 vCPUs (AMD EPYC)."]}}